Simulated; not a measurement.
{"formula": "Rb2ZnBr4", "space_group": "P2_1/c", "property": "electronic permittivity and Born charges", "method": {"name": "HSE06 perturbation theory, with the ions held, on the structure from r²SCAN+rVV10", "program": "dft", "known_error": "In our tests of HSE06 on 19 crystals without moments, the electronic permittivity was typically 2% from the measured one, and at worst 35% too low."}, "notes": ["The indices and the reflectance, at normal incidence, hold well below the gap and above the vibrations, and the polarisability is by Clausius and Mossotti's relation. A single permittivity is a mean over directions, and the single index and the reflectance follow from the mean electronic permittivity. The principal indices are listed lowest first, and the birefringence is their spread.", "Tensors have x along a and y in the plane of a and b, and a Born tensor is that of the atom at its site's listed position, with a row for each direction of the field. An element's sites are numbered in the structure's order.", "The structure's stability wasn't tested in HSE06.", "The remaining notes are on the crystal's structure and ground state.", "The gap of a halide in r²SCAN+rVV10 is typically 25 to 35% too narrow, by our tests."], "caution": "Some of these results are doubtful; see the notes after them.", "values": {"electronic_permittivity": 2.79, "refractive_index": 1.67, "principal_refractive_indices": [1.665, 1.668, 1.681], "birefringence": 0.016, "reflectance_below_the_gap": 0.063, "electronic_polarisability_Å3_per_formula_unit": 21.2, "electronic_permittivity_tensor": [[2.78, 0, 0], [0, 2.82, 0], [0, 0, 2.77]], "born_charges_e": [{"site": "Rb1", "mean": 1.26, "tensor": [[1.23, 0.01, -0.02], [0.04, 1.24, -0.02], [0.06, 0.02, 1.31]]}, {"site": "Rb2", "mean": 1.27, "tensor": [[1.2, -0.02, 0.04], [0, 1.41, 0.01], [-0.03, 0.03, 1.2]]}, {"site": "Zn", "mean": 1.84, "tensor": [[1.82, -0.05, 0.05], [-0.04, 1.9, -0.01], [0.02, -0.04, 1.8]]}, {"site": "Br1", "mean": -1.09, "tensor": [[-1.37, -0.19, 0.22], [-0.14, -0.97, 0.1], [0.19, 0.05, -0.91]]}, {"site": "Br2", "mean": -1.1, "tensor": [[-0.89, 0.04, 0.13], [0.03, -0.96, -0.23], [0.14, -0.26, -1.46]]}, {"site": "Br3", "mean": -1.07, "tensor": [[-0.77, -0.02, -0.03], [-0.04, -1.61, 0.01], [-0.01, 0.01, -0.83]]}, {"site": "Br4", "mean": -1.11, "tensor": [[-1.21, -0.18, -0.39], [-0.14, -1.01, -0.17], [-0.36, -0.12, -1.11]]}]}, "structure": {"cell": {"a": 7.487, "b": 9.576, "c": 15.439, "beta": 120.88}, "sites": [["Rb", "4e", 0.1035, 0.0104, 0.3253], ["Rb", "4e", 0.3409, 0.1186, 0.1065], ["Zn", "4e", 0.3272, 0.7246, 0.0777], ["Br", "4e", 0.1012, 0.6875, 0.6332], ["Br", "4e", 0.2169, 0.6691, 0.4165], ["Br", "4e", 0.344, 0.0241, 0.5813], ["Br", "4e", 0.3304, 0.1897, 0.8041]], "relaxed_in": "r²SCAN+rVV10", "starting_structure": "a calculated one from the Materials Project"}, "ground_state": {"method": "r²SCAN+rVV10", "program": "dft", "energy_above_hull_meV_per_atom": 0, "magnetic_order": "none"}, "notes_on_the_results": {"notes": ["Those differ slightly, which adds to the error of any difference between the runs, and can by itself fail a check.", "The field's k-mesh was a little too coarse. So HSE06's response is corrected by two thirds of the change that r²SCAN shows from that mesh to a converged one, since HSE06's electronic permittivity changed by about that share in our tests. Uncorrected, the mean electronic permittivity is 2.77."]}, "run_times": {"this_property": ["HSE06 single point (28 atoms, 4 k-points): 30 s on 16 vCPUs (AMD EPYC).", "HSE06 DFPT permittivity and Born charges with their ground state (28 atoms, 4 k-points): 25 min on 32 vCPUs (AMD EPYC).", "r²SCAN DFPT permittivity and Born charges with their ground state (28 atoms, 4 k-points): 3.0 min on 16 vCPUs (AMD EPYC).", "r²SCAN DFPT permittivity and Born charges with their ground state (28 atoms, 12 k-points, further k-points of its own for the field's response): 35 s on 16 vCPUs (AMD EPYC).", "Together these used 14 vCPU-hours."]}}